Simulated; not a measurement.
{"formula": "V2GeC", "space_group": "P6_3/mmc", "property": "a calculation that gave no result", "of": "the optical frequencies, with the atoms that move in each", "method": {"name": "lattice dynamics at Γ, starting from the crystal as relaxed in r²SCAN0", "program": "our DFT code", "in_general": "The harmonic frequencies at the zone centre of the primitive cell are calculated in the ground state's own method and magnetic order, for a metal or an insulator. They leave out the longitudinal shift, anharmonicity and the rest of the zone, so they can't show that a crystal is stable. Against 15 or more crystals' measurements, r²SCAN's and HSE06's highest frequency was typically 2 or 3% off, more if soft. Our DFT code gives the force constants, or VASP the forces on displaced atoms, from which our own scripts take them. The scripts impose the crystal's symmetry and the acoustic sum rule, and find the modes."}, "notes": ["Its times may leave out other runs that it had begun."], "structure": {"cell": {"a": 2.993, "c": 11.706}, "sites": [["V", "4f", "1/3", "2/3", 0.5904], ["Ge", "2c", "1/3", "2/3", 0.25], ["C", "2a", 0, 0, 0]], "relaxed_in": "r²SCAN0", "starting_structure": "a calculated one from the Materials Project"}, "notes_on_the_results": {"notes": ["It was stopped before it finished."]}, "run_times": {"this_calculation": ["Our DFT code, r²SCAN0 finite-difference Γ-point phonons with their ground state, unfinished (8 atoms, 1,445 k-points, spin-polarised): 10 h on 32 vCPUs (AMD EPYC)."]}}